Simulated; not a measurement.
{"formula": "CaLaPt4Sn2", "space_group": "P-6m2", "property": "Mössbauer parameters", "of": {"nucleus": "119Sn"}, "method": {"name": "r²SCAN", "program": "dft", "known_error": "In our tests its isomer shifts missed 27 measured ones by 0.12 mm/s on average, and its splittings were typically a quarter off, and too large for tin(II)."}, "notes": ["The parameters are for atoms at rest. Velocities are for the γ ray of 23.87 keV. The splitting has the sign of eQVzz, for the excited level's tabulated quadrupole moment Q of −132 mb (Stone, IAEA, INDC(NDS)-0833, 2021).", "The isomer shift is against CaSnO₃ or SnO₂, from the density at the nucleus by a straight line that is fitted to the measured shifts of 27 sites. How well it ranks similar crystals hasn't been tested.", "Spin–orbit coupling is left out, which can move the gradients at and beside Pt and Sn. In our tests it moved some heavy elements' by next to nothing, and Bi's in Bi₂Se₃ by over half."], "structure": {"cell": {"a": 4.573, "c": 9.397}, "sites": [["Ca", "1a", 0, 0, 0], ["La", "1d", "1/3", "2/3", 0.5], ["Pt", "2g", 0, 0, 0.3252], ["Pt", "2h", "1/3", "2/3", 0.1654], ["Sn", "2i", "2/3", "1/3", 0.2367]], "relaxed_in": "r²SCAN", "starting_structure": "a calculated one from the Open Quantum Materials Database"}, "values": {"sites": {"Sn": {"isomer_shift_mm_per_s": 1.57, "quadrupole_splitting_mm_per_s": -1.17, "Vzz_1e21_V_per_m2": 14.1, "asymmetry": 0, "Vzz_axis": "along c"}}}, "ground_state": {"method": "r²SCAN", "program": "dft", "energy_above_hull_meV_per_atom": 87, "magnetic_order": "none"}, "notes_on_the_results": {"notes": ["By Löwdin's projections, Sn's valence shell holds 1.40 s and 2.82 p electrons, of which the p orbital along the axis of Vzz holds 0.87 electrons, and the two across it 0.98 each on average. These counts move charge from anions to cations, so they compare only between sites with like neighbours, and to about 0.03 electron. In our tests an imbalance of under 0.2 electron followed the gradient poorly. In a few test crystals an s electron was worth about +3.6 mm/s of shift, and a p electron −0.4."]}, "run_times": {"this_property": ["r²SCAN single point with electric field gradients (8 atoms, 2,916 k-points): 24 s on 16 vCPUs (AMD EPYC).", "r²SCAN single point with electric field gradients (8 atoms, 1,372 k-points): 33 s on 4 vCPUs (AMD EPYC).", "r²SCAN single point (8 atoms, 726 k-points): 35 s on 4 vCPUs (AMD EPYC).", "Together these used 11 vCPU-minutes."]}}